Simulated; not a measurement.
{"formula": "C12H12Na2O14Rb2", "space_group": "P-1", "property": "refractive index and optical absorption", "method": {"name": "r²SCAN+rVV10 by independent particles, moved to HSE06's gap, without excitons, local fields, phonons or spin–orbit coupling", "program": "dft", "known_error": "In our tests on 54 crystals with direct gaps over 1.2 eV, it missed the refractive index measured below the gap by 3% on average, while Abbe numbers were about a quarter too high, and absorption near the edge was often only half the measured."}, "notes": ["The onsets share the error of HSE06's gap. In our tests on 19 crystals other than halides to which it gave over 6 eV, HSE06 missed the measured gap, mostly an edge of absorption, by 0.65 eV on average, and was usually too narrow.", "Coordinates of k are in the reciprocal axes of the conventional cell.", "The remaining notes are on the crystal's structure and ground state.", "The gap in r²SCAN+rVV10 is typically 20 to 30% too narrow, by our tests."], "values": {"refractive_index_at_long_wavelengths": 1.56, "electronic_permittivity": 2.43, "refractive_index_at_589_nm": 1.57, "refractive_index_at_589_nm_by_polarisation": {"at 22° from a": 1.53, "at 39° from b": 1.58, "at 39° from c": 1.61}, "birefringence_at_long_wavelengths": 0.074, "birefringence_at_589_nm": 0.078, "abbe_number": 64, "onset_of_direct_absorption_at_1_per_μm_eV": 6.55, "onset_above_band_gap_eV": 0.08, "onset_of_direct_absorption_at_10_per_μm_eV": 7.27, "direct_absorption_at_589_nm_per_μm": 0, "efficiency_of_an_ideal_solar_cell_0.5_μm_thick_by_direct_absorption_percent": 0.0}, "structure": {"cell": {"a": 5.831, "b": 8.362, "c": 10.181, "alpha": 71.95, "beta": 78.24, "gamma": 73.01}, "sites": [["Rb", "2i", 0.2075, 0.2128, 0.7092], ["Na", "2i", 0.2633, 0.8791, 0.5614], ["H", "1a", 0, 0, 0], ["H", "1h", 0.5, 0.5, 0.5], ["H", "2i", 0.0892, 0.604, 0.6677], ["H", "2i", 0.1992, 0.3823, 0.0041], ["H", "2i", 0.4148, 0.643, 0.8211], ["H", "2i", 0.4297, 0.204, 0.0723], ["H", "2i", 0.3734, 0.5481, 0.1003], ["C", "2i", 0.087, 0.1501, 0.1082], ["C", "2i", 0.2142, 0.3404, 0.2222], ["C", "2i", 0.2456, 0.1871, 0.354], ["C", "2i", 0.2417, 0.2725, 0.0954], ["C", "2i", 0.4056, 0.5251, 0.3087], ["C", "2i", 0.4068, 0.4434, 0.1952], ["O", "2i", -0.0195, 0.4526, 0.24], ["O", "2i", 0.0539, 0.8921, 0.7862], ["O", "2i", 0.079, 0.1931, 0.4548], ["O", "2i", 0.119, 0.0966, -0.0016], ["O", "2i", 0.3307, 0.6824, 0.2938], ["O", "2i", 0.4326, 0.0665, 0.3533], ["O", "2i", 0.496, 0.4176, 0.4209]], "relaxed_in": "r²SCAN+rVV10", "starting_structure": "a measured one from the Crystallography Open Database"}, "ground_state": {"method": "r²SCAN+rVV10", "program": "dft", "energy_above_hull_meV_per_atom": 122, "magnetic_order": "none"}, "notes_on_the_results": {"notes": ["Every transition is moved up by 1.34 eV, which makes the least direct gap 6.52 eV, as in HSE06. The band gap in HSE06 is 6.48 eV, and without phonons nothing is absorbed between the two.", "The transition across r²SCAN+rVV10's least direct gap, at a point near k = (0.28, 0.4, 0.4), is weak: its Kane energy 2|p|²/m is 0.02 eV, as a mean over polarisations. The first transition at that point whose mean Kane energy is 1 eV or more lies 1.46 eV higher.", "Some polarisation reaches 1 per μm at 6.52 eV, and at 7.00 eV all of them do, a spread of 0.48 eV. The first polarisation lies at 38° from b and the last at 52° from a, 83° apart.", "Up to 14 eV, the mean ε₂, smoothed, has peaks of 2.4 at 8.4 eV and 2.1 at 10.3 eV."]}, "run_times": {"this_property": ["HSE06 single point with band energies (42 atoms, 18 k-points, bands at 11 k-points): 51 s on 16 vCPUs (AMD EPYC).", "r²SCAN+rVV10 single point with independent-particle optics, 2 runs (42 atoms, 48 k-points): 32 s (1 k-point for the optics, 71 empty bands) and 7.0 min (106 empty bands) on 16 vCPUs (AMD EPYC).", "Together these used 2.2 vCPU-hours."]}}